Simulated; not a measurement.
{"formula": "Mg8Ir2In", "space_group": "C2/m", "property": "optical response and colour of a metal", "method": {"name": "r²SCAN", "program": "dft", "known_error": "In our tests on 21 metals, its reflectance near 633 nm missed the measured one by 4 percentage points in the median, but by 19 to 28 in copper, TiN and AuAl₂, and in an earlier test by 38 in VN."}, "notes": ["The spectrum is that of independent particles, without local fields or spin–orbit coupling. The free electrons' damping isn't calculated, but taken as 0.1 eV. The transitions between bands are smeared by 0.1 eV, and their lifetimes, which would smooth peaks and dips, are left out.", "A reflectance is a flat surface's at normal incidence, and the colour is that of its mirror reflection in daylight. They and ε are means over polarisations. The film is free-standing and has that mean ε, and the sunlight is AM1.5G. The sphere is far smaller than the wavelength, and a value for a range is a mean over photon energy.", "The lowest plasmon is taken as the first energy at which ε₁ rises through zero with an ε₂ under 2, or under 5 if that zero is sharp. The strongest peak of energy loss can lie far higher. Over 8 eV ε₁ often grazes zero, so the plasmon can be many eV wide, and another zero could have counted. Its energy hasn't been tested against measurement."], "structure": {"cell": {"a": 8.105, "b": 11.829, "c": 4.908, "beta": 101.54}, "sites": [["Mg", "4g", 0, 0.256, 0], ["Mg", "4i", 0.3785, 0, 0.195], ["Mg", "8j", 0.1895, 0.1368, 0.5703], ["Ir", "4h", 0, 0.3237, 0.5], ["In", "2a", 0, 0, 0]], "relaxed_in": "r²SCAN", "starting_structure": "a calculated one from the Alexandria database"}, "values": {"unscreened_plasma_energy_of_free_electrons_eV": 4.32, "least_unscreened_plasma_energy_over_polarisations_eV": 3.74, "polarisation_of_plasmon_and_onset": "in the direction in which the crystal conducts best", "lowest_plasmon_eV": 10.88, "interband_onset_eV": null, "reflectance_percent": {"450 nm": 66, "550 nm": 65, "633 nm": 69, "650 nm": 69}, "permittivity_at_633_nm": {"ε1": -13, "ε2": 19}, "interband_ε2": {"0.5 eV": 105, "0.75 eV": 62, "1 eV": 36, "1.25 eV": 35, "1.5 eV": 29, "2 eV": 17, "3 eV": 9.1, "5 eV": 3.2}, "plasmonic_quality_−ε1/ε2_at_633_nm": 0.71, "colour_CIELAB": {"L*": 85, "a*": 1, "b*": 0, "C*": 1}, "sunlight_absorbed_by_an_opaque_piece_percent": 31, "daylight_through_a_10_nm_film_percent": 24, "width_of_hyperbolic_range_eV": 0.0, "absorption_of_a_small_sphere_in_water_um2_per_um3": {"400 to 700 nm": 17, "700 to 1350 nm": 4.1}, "mean_interband_ε2_from_800_to_2500_nm": 49}, "ground_state": {"method": "r²SCAN", "program": "dft", "energy_above_hull_meV_per_atom": 85, "magnetic_order": "none"}, "notes_on_the_results": {"notes": ["The free electrons' plasma energy is 4.32 eV (4.7 at 18° from c, 4.5 along b and 3.7 at 30° from a). The plasmon is given for light polarised in the direction in which the crystal conducts best. With the transitions between bands, the lowest plasmon lies at 10.88 eV, where that polarisation's ε₁ rises through zero and ε₂, with the free electrons' part, is 0.79.", "For light polarised in the direction in which the crystal conducts best, the ε₂ of the transitions between bands is already over 1 at 0.3 eV, the lowest energy that is looked at, so no onset is given. A clear window, in which it stays under 1 just above the plasmon, is looked for only where the plasmon lies under 5 eV.", "At 633 nm, depending on the polarisation, the reflectance runs from 65 to 72%, a contrast of 8 points by the unrounded values.", "The absorption of a small sphere of it in water has no strong, clear peak between 0.5 and 5 eV, but rises to 166 μm² per μm³ by 5 eV. The sphere's plasmon needs ε₁ near −3.5 and a small ε₂."]}, "run_times": {"this_property": ["r²SCAN single point with independent-particle optics (11 atoms, 288 k-points, 141 bands, k·p interpolation between the k-points): 1.8 min on 16 vCPUs (Intel Xeon)."]}}